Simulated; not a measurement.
{"formula": "RbP2IO8", "space_group": "C2/m", "property": "refractive index and optical absorption", "method": {"name": "r²SCAN with spin–orbit coupling, by independent particles, with the shift that would give HSE06's gap without the coupling, and without excitons, local fields or phonons", "program": "dft", "known_error": "In our tests it missed 15 measured gaps of compounds of Tl, Pb or Bi by 0.4 eV on average, mostly too low, and eight refractive indices were 4% too high."}, "notes": ["Each transition is smeared by 0.1 eV, which limits how well an onset is placed.", "The onsets share the error of HSE06's gap. In our tests on 150 semiconductors to which it gave 1 to 4 eV, HSE06 missed the measured gap by 0.3 eV on average, and was up to about 1 eV too narrow in ionic ones.", "The remaining notes are on the crystal's structure and ground state.", "The gap in r²SCAN is typically 20 to 30% too narrow, by our tests.", "With spin–orbit coupling a gap in r²SCAN is usually too narrow, so it needn't be nearer the real one than the gap without."], "structure": {"cell": {"a": 8.272, "b": 5.333, "c": 8.547, "beta": 95.64}, "sites": [["Rb", "2a", 0, 0, 0], ["P", "4i", 0.3742, 0, 0.6992], ["I", "2c", 0, 0, 0.5], ["O", "4i", 0.2488, 0, 0.5492], ["O", "4i", 0.3094, 0, 0.854], ["O", "8j", 0.0152, 0.2639, 0.3201]], "relaxed_in": "r²SCAN", "starting_structure": "a calculated one from the Alexandria database"}, "values": {"refractive_index_at_long_wavelengths": 1.9, "electronic_permittivity": 3.61, "refractive_index_at_589_nm": 1.99, "refractive_index_at_589_nm_by_polarisation": {"at 31° from a": 1.9, "along b": 2.02, "at 25° from c": 2.04}, "birefringence_at_long_wavelengths": 0.105, "birefringence_at_589_nm": 0.134, "abbe_number": 13, "onset_of_direct_absorption_at_1_per_μm_eV": 3.61, "onset_above_band_gap_eV": 0.19, "onset_of_direct_absorption_at_10_per_μm_eV": 3.64, "direct_absorption_at_589_nm_per_μm": 0, "efficiency_of_an_ideal_solar_cell_0.5_μm_thick_by_direct_absorption_percent": 0.8}, "ground_state": {"method": "r²SCAN", "program": "dft", "energy_above_hull_meV_per_atom": 32, "magnetic_order": "none"}, "notes_on_the_results": {"notes": ["Every transition is moved up by 0.74 eV, which without the coupling would make the least direct gap 3.95 eV, as in HSE06. The coupling narrows r²SCAN's least direct gap by 0.34 eV, to 2.87 eV, which the shift makes 3.61 eV. It narrows r²SCAN's band gap by 0.27 eV, and the same change turns the 3.70 eV in HSE06 into 3.43 eV.", "All polarisations reach 1 per μm together, at 3.61 eV.", "Up to 11 eV, the mean ε₂, smoothed by 0.1 eV, has peaks of 4.0 at 3.8 eV, 4.2 at 4.7 eV, 3.0 at 6.3 eV and 2.1 at 7.2 eV.", "Without the coupling, by the same functional and shift, absorption would reach 1 per μm at 3.95 eV, which is 0.25 eV above its band gap of 3.70 eV; the spread between polarisations would be 0.27 eV; the index at 589 nm would be 1.97; the Abbe number would be 14.7; a film's efficiency would be 0.0%."]}, "run_times": {"this_property": ["r²SCAN single point (12 atoms, 50 k-points): 6 s on 4 vCPUs (AMD EPYC).", "HSE06 single point with band energies (12 atoms, 50 k-points, bands at 8 k-points): 14 s on 16 vCPUs (Intel Xeon).", "r²SCAN+SOC single point with band energies (12 atoms, 50 k-points, with a search for the band edges over many further k-points): 10 s on 16 vCPUs (Intel Xeon).", "r²SCAN+SOC single point with independent-particle optics (12 atoms, 108 k-points, 2,916-point k-mesh for the optics, 164 bands): 9.5 min on 16 vCPUs (Intel Xeon).", "r²SCAN single point with independent-particle optics (12 atoms, 108 k-points, 2,916-point k-mesh for the optics, 82 bands): 50 s on 16 vCPUs (Intel Xeon).", "r²SCAN single point with independent-particle optics (12 atoms, 96 k-points, 48-point k-mesh for the optics, 82 bands, k·p interpolation between the k-points): 41 s on 4 vCPUs (Intel Xeon).", "Together these used 2.9 vCPU-hours."]}}